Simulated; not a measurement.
{"formula": "NbCoAuZn", "space_group": "P4mm", "property": "orbital make-up of the electronic states", "method": {"name": "r²SCAN, with Löwdin's projections of the states", "program": "our DFT code", "known_error": "In our tests on 61 crystals, our DFT code and VASP agreed within 0.05 eV on a centre and 1 point on a share nine times in ten, but another choice of orbitals often changes a share by 10 to 60% of itself, and typically moves a centre by 0.1 eV, or by 0.3 for an early metal's d and 0.7 for a metal's p."}, "notes": ["Our DFT code projects the states on free atoms' orbitals, made orthogonal by Löwdin's method, and our own script averages over energy, so counts and shares are approximate.", "A shell's centre is the mean energy of the middle 80% of its filled states, over all its element's atoms, and its marks are the means around their 10% and 90% points. Its count includes its share of the bonds, so a formally empty shell has one too.", "In our tests against measurement (in arXiv:1505.05245 and arXiv:2007.11150), r²SCAN put the d states of Zn and Cd 1.6 to 3.2 eV too high.", "Energies are from the Fermi level, and states are counted down to −12 eV, or −17 for Nb 4d and Zn 3d. A shell may have gaps between its marks, so its centre is a mean and needn't be a level. Weight in a distant band can pull a mark far out, and the centre too.", "Densities of states are of both spins, and are converged to about 5%, except beside narrow peaks and in dips. Those at the Fermi level are averaged over about 0.1 eV, so beside a steep edge they take in its tail.", "The rest of the states lies in shells that aren't named, such as most elements' outer s, or in no orbital, as between the atoms. Most metals' empty p shells aren't projected on, so their neighbours' counts and shares take in part of that weight.", "These states are calculated without spin–orbit coupling, which would split Au 5d.", "The remaining notes are on the crystal's structure and ground state.", "r²SCAN puts the magnetic metals Cr, Fe and Co too low in energy beside many of their compounds, so one that has been made can seem unstable, most of all where that element is among its competing phases.", "r²SCAN can give a metal moments that are too large, or that the real one lacks, and can choose the wrong order."], "structure": {"cell": {"a": 2.886, "c": 7.124}, "sites": [["Nb", "1a", 0, 0, 0], ["Co", "1b", 0.5, 0.5, 0.2345], ["Au", "1b", 0.5, 0.5, 0.6984], ["Zn", "1a", 0, 0, 0.4369]], "relaxed_in": "r²SCAN", "starting_structure": "a calculated one from the Alexandria database"}, "values": {"filled_shells": {"Nb 4d": {"electrons_per_atom": 4.4, "centre_eV": -2.29, "lower_mark_eV": -5.3, "upper_mark_eV": -0.4}, "Co 3d": {"electrons_per_atom": 7.8, "centre_eV": -2.37, "lower_mark_eV": -3.9, "upper_mark_eV": -1.0}, "Au 5d": {"electrons_per_atom": 9.7, "centre_eV": -5.09, "lower_mark_eV": -6.8, "upper_mark_eV": -3.3}, "Zn 3d": {"electrons_per_atom": 10.0, "centre_eV": -7.48, "lower_mark_eV": -7.9, "upper_mark_eV": -6.5}}, "states_at_the_fermi_level_per_eV_per_atom": 0.4, "mean_states_per_eV_per_atom_in_ranges_from_the_fermi_level": {"−1.5 to 0 eV": 0.8, "−0.3 to 0 eV": 0.47, "0 to 0.3 eV": 0.36, "0 to 1.5 eV": 0.55}, "shares_at_the_fermi_level_percent": {"Nb 4d": 49, "Co 3d": 19, "Au 5d": 6, "Zn 3d": 1, "the rest": 25}, "states_at_the_fermi_level_per_eV_per_atom_of_its_element": {"Nb 4d": 0.78, "Co 3d": 0.31, "Au 5d": 0.093, "Zn 3d": 0.008}}, "ground_state": {"method": "r²SCAN", "program": "our DFT code", "energy_above_hull_meV_per_atom": 38, "magnetic_order": "antiferromagnetic"}, "notes_on_the_results": {"notes": ["Within 1.5 eV of the Fermi level the density of states, per eV and atom and averaged over about 0.1 eV, is highest (1.55) at −1.45 eV. It stays above half of that from −1.98 to −1.12 eV, which reaches beyond those 1.5 eV. Within 1.5 eV of the Fermi level it is lowest (0.33) at +0.45 eV."]}, "run_times": {"this_property": ["Our DFT code, r²SCAN single point with density of states (8 atoms, 9×9×9 k-mesh, 17×17×17 k-mesh for the density of states, spin-polarised): 45 s on 16 vCPUs (AMD EPYC)."]}}